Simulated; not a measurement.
{"formula": "V6O13", "space_group": "C2/m", "property": "magnetic ordering temperature, exchange couplings and magnons", "method": {"name": "r²SCAN linear response, with a classical Monte Carlo", "program": "The DFT code and UppASD 6.0.2"}, "notes": ["These values belong to the calculated collinear order, which may well not be the real one, and another order would have others.", "The spins are turned slightly, with all the electrons free to relax, and the energy is mapped on E = −Σ J e·e over pairs of unit vectors, so a positive J favours parallel spins.", "The response leaves out the U with which the crystal was relaxed.", "The Curie–Weiss temperature is much rougher than an ordering temperature, and can have the wrong sign where couplings compete.", "A coupling's neighbours are the number of such pairs that an atom of its first site has, on average.", "An element's sites are numbered as they come in the structure.", "The remaining notes are on the crystal's structure and ground state.", "r²SCAN+U can choose the wrong magnetic order, or give one to a crystal that really has none.", "A U can give moments to a compound with one d electron that really has none, as it does the metal SrVO₃, and VO₂, whose ions really pair."], "caution": "Some of these results are doubtful; see the notes after them.", "values": {"curie_temperature_K": 206, "mean_field_temperature_K": 708, "curie_weiss_temperature_K": 482, "model_keeps_the_order": true, "magnon_bandwidth_meV": 942, "spin_wave_stiffness_meV_Å2": 209, "exchange_stiffness_pJ_per_m": 1.5, "mean_spins_with_what_they_induce_μB": {"V1": 0.37, "V2": 0.92, "V3": 0.89}, "chief_couplings": [{"pair": "V1–V3", "distance_Å": 3.02, "neighbours": 2, "J_meV": 3.7}, {"pair": "V1–V3", "distance_Å": 3.4, "neighbours": 1, "J_meV": 0.05}, {"pair": "V1–V3", "distance_Å": 3.56, "neighbours": 1, "J_meV": 58.4}, {"pair": "V2–V2", "distance_Å": 3.06, "neighbours": 2, "J_meV": 15.0}, {"pair": "V2–V2", "distance_Å": 3.51, "neighbours": 1, "J_meV": 96.4}, {"pair": "V2–V2", "distance_Å": 3.66, "neighbours": 2, "J_meV": 45.2}, {"pair": "V2–V2", "distance_Å": 5.07, "neighbours": 2, "J_meV": -14.4}, {"pair": "V1–V1", "distance_Å": 3.16, "neighbours": 1, "J_meV": 0.46}, {"pair": "V3–V3", "distance_Å": 3.29, "neighbours": 2, "J_meV": 0.1}, {"pair": "V2–V3", "distance_Å": 3.61, "neighbours": 1, "J_meV": 16.4}, {"pair": "V1–V2", "distance_Å": 3.62, "neighbours": 1, "J_meV": 19.6}]}, "structure": {"cell": {"a": 11.917, "b": 3.662, "c": 10.145, "beta": 100.83}, "sites": [["V", "4i", 0.0868, 0, 0.6386], ["V", "4i", 0.1474, 0, 0.0019], ["V", "4i", 0.2125, 0, 0.364], ["O", "2a", 0, 0, 0], ["O", "4i", 0.0607, 0, 0.4069], ["O", "4i", 0.1135, 0, 0.8033], ["O", "4i", 0.1772, 0, 0.1987], ["O", "4i", 0.2482, 0, 0.591], ["O", "4i", 0.3196, 0, 0.9991], ["O", "4i", 0.3806, 0, 0.3852]], "relaxed_in": "r²SCAN+U (U = 1 eV on V)", "starting_structure": "a measured one from the Crystallography Open Database"}, "ground_state": {"method": "r²SCAN+U", "program": "dft", "energy_above_hull_meV_per_atom": 0, "magnetic_order": "ferromagnetic", "kind_of_order_is_decided_in_this_method": false}, "notes_on_the_results": {"notes": ["An oxide or a halide without a gap is often a false metal, whose couplings can be far from the real crystal's.", "In this calculation it is a metal. The moment on O1 (0.12 μB) counts as induced, and not as a spin. Induced moments are by Hirshfeld's partitioning. The spins of V1 are given the atoms' own moments, by Hirshfeld's partitioning, since the DFT code's figure for the moment that turns with each is much smaller, or of the other sign. The magnons depend on that choice, and are rough.", "All of one atom's couplings add up to: V1 +92.9, V2 +204, V3 +75.7 meV. The model fades them out between 12 and 24 Å, and each sum is of the faded ones, though the chief couplings are given whole.", "In the model this order is stable against every small turn, so no spiral, canting or other order lies lower.", "Moments this small change their size as they turn, which the model leaves out, so the temperatures may be wrong by a factor of two or more.", "The magnons are from linear spin-wave theory without anisotropy. Their stiffness is the geometric mean of three principal values that run from 80 to 340 meV Å². The higher magnons would be broadened by the electrons' spin flips. The model holds these small moments at a fixed size, so its magnons may be far off.", "The response is on a k-mesh of 480 points, with a smearing of 0.1 eV.", "A metal's distant couplings converge slowly. In our test on 142 metals of up to 16 atoms, by the force theorem, a k-mesh 1.5 times as fine, with the couplings faded out by 36 Å, changed the mean-field temperature by a median 1%. It changed those stiffnesses and magnon speeds that we would give as values by a median 3%, and one in ten by over 14%, and it reversed the order's stability against small turns in 9 of the metals.", "The remaining notes are on the crystal's structure and ground state.", "The magnetic order is undecided, since the lowest states are too close to rank with confidence.", "The crystal comes out as a metal with its U, which suits insulators: a U favours moments, and an order of charges or orbitals that would open a gap can be missed."]}, "run_times": {"this_property": ["r²SCAN single point (19 atoms, 80 k-points, spin-polarised, light settings): 6 s on 16 vCPUs (AMD EPYC).", "r²SCAN single point with exchange couplings (19 atoms, 480 k-points, spin-polarised): 7.0 min on 16 vCPUs (Intel Xeon).", "UppASD, classical Heisenberg Monte Carlo temperature scan with the model's ground state and spin waves (6 spins and 4,752 couplings per cell, supercells of some thousands of spins): 9.2 min on 2 vCPUs (AMD EPYC).", "Together these used 2.2 vCPU-hours."]}}